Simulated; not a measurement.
{"formula": "Ca2Zr3O8", "space_group": "C2/m", "property": "point defect", "of": {"defect": "interstitial Zr"}, "method": {"name": "r²SCAN supercell at one k-point, searched from several starting structures in PBEsol, corrected for its size, and set against HSE06's band edges", "program": "VASP 6.6.1, with our DFT code for the band edges and the permittivity, and pydefect 0.10.1 for the correction"}, "notes": ["Charges from +4 to 0 were calculated, in a supercell of 65 atoms whose images lie 9.7 Å apart. There, at one mean-value k-point, away from Γ, VASP relaxed 14 defect structures with PBEsol, and then, with r²SCAN, the best at each charge that the defect held. A relaxation stops, often at its first step in the second functional, once it is predicted to gain under 4 meV more in the first or 8 meV in the second, and that gain is counted. One that runs out of steps may have up to 50 meV left. The size correction (after Kumagai and Oba) uses a static permittivity of 10.7 to 19.2 by axis.", "The remaining notes are on the crystal's structure and ground state.", "The gap in r²SCAN is typically 20 to 30% too narrow, by our tests."], "caution": "Some of these results are doubtful; see the notes after them.", "values": {"host_band_gap_eV": 5.39, "stable_charges": [4, 3, 2, 1, 0], "further_charges_may_be_stable": true, "transition_levels": [{"charges": "+4/+3", "above_valence_band_eV": 3.75, "below_conduction_band_eV": 1.65}, {"charges": "+3/+2", "above_valence_band_eV": 4.38, "below_conduction_band_eV": 1.01}, {"charges": "+2/+1", "above_valence_band_eV": 4.42, "below_conduction_band_eV": 0.97}, {"charges": "+1/0", "above_valence_band_eV": 4.57, "below_conduction_band_eV": 0.83}], "formation_energy_with_fermi_level_at_valence_band_top_eV": {"+4": -13.95, "+3": -10.21, "+2": -5.83, "+1": -1.4, "0": 3.16}, "formation_energy_with_fermi_level_in_mid_gap_eV": -3.16, "growth_for_these_energies": {"favours_the_defect": "most", "chemical_potentials_from_elements_at_0_K_eV": {"Zr": -0.38}, "in_equilibrium_with": ["the phases into which the crystal would decompose, in its place", "solid Ca₂Zr₇O₁₆ (structure by analogy)", "solid CaZrO₃ from the Materials Project", "solid ZrO (structure by analogy)"]}, "opposite_growth": {"chemical_potentials_from_elements_at_0_K_eV": {"Zr": -9.04}, "in_equilibrium_with": ["the phases into which the crystal would decompose, in its place", "O₂ gas at 1000 K and 1 bar", "solid Ca₂Zr₇O₁₆ (structure by analogy)", "solid CaZrO₃ from the Materials Project"], "adds_to_formation_energy_eV": 8.67}, "unpaired_electrons": {"+4": 0, "+3": 1, "+2": null, "+1": 1, "0": 0}, "capture_of_a_carrier": {"charge_before": 3, "captures": "hole", "zero_phonon_line_eV": 3.75, "relaxation_energy_eV": 0.94, "mean_phonon_energy_meV": 67, "huang_rhys_factor": 14.1, "classical_barrier_to_nonradiative_capture_eV": 2.09, "emission_peak_if_radiative_eV": 2.8, "emission_width_at_300_K_eV": 0.64}}, "structure": {"cell": {"a": 11.301, "b": 6.514, "c": 5.422, "beta": 111.2}, "sites": [["Ca", "4i", 0.2799, 0, 0.849], ["Zr", "2a", 0, 0, 0], ["Zr", "4h", 0, 0.2639, 0.5], ["O", "4i", 0.1017, 0, 0.4138], ["O", "4i", 0.3968, 0, 0.5687], ["O", "8j", 0.1109, 0.2185, 0.8974]], "relaxed_in": "r²SCAN", "starting_structure": "a calculated one from the Open Quantum Materials Database"}, "ground_state": {"method": "r²SCAN", "program": "our DFT code", "energy_above_hull_meV_per_atom": 59, "magnetic_order": "none"}, "notes_on_the_results": {"notes": ["Aligned by the mean electrostatic potential, HSE06's valence-band top lies 0.72 eV below r²SCAN's, and its conduction-band bottom 0.36 eV above r²SCAN's, whose gap is 4.32 eV with the supercell's settings. Unless it is said below, a deep level stays put while those edges move, so its depth changes by that edge's shift.", "At a charge of +4, it has 6 O at 2.10 to 2.27 Å, and one Ca atom has moved 1.8 Å away from it. At a charge of +3, with one unpaired electron and 68% of the atoms' spin on one Zr, it has 6 O at 2.13 to 2.34 Å, and one Ca atom has moved 1.7 Å away from it. At a charge of +2, it has 6 O at 2.18 to 2.35 Å, and one Ca atom has moved 1.7 Å away from it. At a charge of +1, with one unpaired electron and 80% of the atoms' spin on two Zr, it has 6 O at 2.14 to 2.60 Å, and one Ca atom has moved 1.7 Å away from it. At a charge of 0, it has 5 O at 2.10 to 2.38 Å, and one Ca atom has moved 1.6 Å away from it.", "These energies put the crystal 59 meV per atom above its competing phases of other formulas, so it is taken as level with them, which narrows the chemical potentials' range or fixes them. From its element at 0 K, whatever else that would form, it costs 0.38 eV less.", "At a charge of +3 the defect can capture a hole from the valence-band top, which frees 3.75 eV. The atoms then move, by 1.6 amu^½ Å in mass-weighted distance, and give 0.94 eV to phonons, so the emission peaks at 2.80 eV. Of that relaxation, 0.38 eV is the correction for the cell's size, mostly for the ions' polarisation beyond it. The motion and its forces are only those within the cell. By the forces that set off that motion, the phonons' mean energy is 67 meV, and so the Huang–Rhys factor is 14. That makes the band 0.59 eV wide at half its height in the cold, and 0.64 eV at 300 K. The two states' parabolas cross 2.1 eV up, which is the classical barrier to capture without light. Any error in HSE06's gap passes into these energies. Stiff modes rule the phonons' mean energy, so the Huang–Rhys factor is a lower bound. This isn't the light of a transition within Zr's own d or f shells, which wasn't calculated. The hole is taken from its band's edge, though by this method it first traps itself in this crystal, by 0.78 eV, which would lower the zero-phonon line by as much. In our tests in GaN, this method's emission peaks were 0.15 to 0.9 eV too low.", "Where Zr has a partly filled d or f shell, its levels are less sure, since r²SCAN misplaces such a shell. The spin isn't settled, since with two unpaired electrons the charge of +2 lies only about 0.01 eV higher than with none. No run was made at a negative charge, since the search stops where PBEsol shows no level of the defect's own for more electrons, so such a state isn't ruled out.", "O₂ is taken as no richer than at 1000 K and 1 bar, and all else is at 0 K. With the Fermi level less than 3.49 eV above the valence-band top its energy is below zero, so it would form until it had pushed the Fermi level back. No growth is in equilibrium with so unstable a crystal. Its own atoms' chemical potentials are on average 0.06 eV higher than those that are used, and one element's may be many times that, which would shift the formation energies, but not the levels.", "The size correction reaches 2.9 eV, so the energy at a charge of +4 and +3 is less sure. The charges +2 and +1 are stable by 0.07 eV at most, which is within this method's error, so they may not all be stable. Each charge's spin was chosen at a k-point that splits degenerate levels, and in PBEsol unless another came close there, so a higher one may be the true one. Only its likeliest places were calculated, so a lower one may have been missed. Only the nearest neighbours are listed, so longer bonds may be left out. HSE06 often makes so wide a gap too narrow, by a few tenths of an eV or, in the widest, by over 2 eV, so levels may lie further from one edge or both than is given, and one just inside the true gap may be missed. The edges' error also passes into the formation energies of charged states, and of those with a shallow or localised carrier.", "The remaining notes are on the crystal's structure and ground state.", "Learned potentials relaxed some other structures of this formula and put them higher, and DFT didn't calculate them, so one may still be lower."], "on_the_method": {"known_error": "This sort of defect wasn't checked systematically, but donors' levels deeper than 0.1 eV were 0.4 eV from measured ones on average, and anion vacancies' 0.6 eV; formation energies were 0.5 eV off for Schottky and Frenkel pairs, nearly all in halides, and a like calculation of neutral oxygen vacancies was 0.8 eV off."}}, "run_times": {"this_property": ["Our DFT code, r²SCAN single point (13 atoms, 60 k-points): 6 s on 4 vCPUs (Intel Xeon Platinum 8488C).", "Our DFT code, HSE06 single point with band energies (13 atoms, 30 k-points, bands at 6 k-points): 40 s on 16 vCPUs (AMD EPYC).", "Our DFT code, r²SCAN single point with band energies (13 atoms, 135 k-points, bands at 4 k-points): 13 s on 4 vCPUs (Intel Xeon 6975P-C).", "Our DFT code, r²SCAN DFPT Γ-point phonons, permittivity and Born charges with their ground state (13 atoms, 60 k-points, further k-points of its own for the field's response): 16 s on 16 vCPUs (AMD EPYC).", "pydefect, finite-size charge corrections, 19 runs: 2 to 3 s each on 4 vCPUs, summing to 43 s.", "Its runs, timed or not, include those on the perfect crystal, and any on an element, but not those behind its hull of competing phases."]}}